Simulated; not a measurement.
{"formula": "AuS", "space_group": "C2/m", "property": "effective masses", "method": {"name": "r²SCAN+rVV10 without spin–orbit coupling or phonons, as the bare bands' conductivity masses, averaged over each edge's carriers at 300 K", "program": "The DFT code and BoltzTraP2 26.3.1"}, "notes": ["A carrier's mass is the harmonic mean over directions.", "The distance to the next band is the least at one k-point, among the states within 0.1 eV of the edge.", "Spin–orbit coupling on its heavy atoms can change the masses markedly.", "Coordinates of k are in the reciprocal axes of the conventional cell."], "caution": "Some of these results are doubtful; see the notes after them.", "values": {"electron_mass_mₑ": 0.38, "electron_masses_by_direction_mₑ": {"along b": 0.24, "at 2° from a": 0.26, "at 2° from the normal to the ab plane": 12}, "electron_density_of_states_mass_mₑ": 1.2, "effective_density_of_conduction_states_at_300_K_per_cm3": 3.3e+19, "conduction_bottom_at": "near k = (1.01, 0.29, −0.09)", "distance_to_the_next_conduction_band_eV": 0.35, "hole_mass_mₑ": 0.53, "hole_masses_by_direction_mₑ": {"at 3° from a": 0.35, "along b": 0.44, "at 3° from the normal to the ab plane": 1.8}, "hole_density_of_states_mass_mₑ": 0.61, "effective_density_of_valence_states_at_300_K_per_cm3": 1.2e+19, "valence_top_at": "zone-boundary point k = (0, 0, 0.5)", "distance_to_the_next_valence_band_eV": 0.15}, "structure": {"cell": {"a": 12.129, "b": 3.518, "c": 8.175, "beta": 103.91}, "sites": [["Au", "4i", 0.0397, 0, 0.297], ["Au", "4i", 0.3551, 0, 0.9861], ["S", "4i", 0.3277, 0, 0.6941], ["S", "4i", 0.4057, 0, 0.2791]], "relaxed_in": "r²SCAN+rVV10", "starting_structure": "a calculated one from the Alexandria database"}, "ground_state": {"method": "r²SCAN+rVV10", "program": "dft", "energy_above_hull_meV_per_atom": 6, "magnetic_order": "none"}, "notes_on_the_results": {"notes": ["The gap of these bands, 0.13 eV, is well under HSE06's with spin–orbit coupling, 0.66, so a light band's mass is probably too light.", "The remaining notes are on the crystal's structure and ground state.", "The crystal lies 6 meV per atom above another structure of this formula, one from our own calculations in space group C2/m too but with its atoms arranged differently.", "In r²SCAN+rVV10, a gap as narrow as this crystal's is often half the real one, or less."], "on_the_method": {"known_error": "These bands' gap is far from HSE06's, which our tests don't cover, and a light band's mass can then be off by a factor of two or more."}}, "run_times": {"this_property": ["r²SCAN+rVV10 single point with band energies, 5 runs (8 atoms, 144 k-points): from 6 s (bands at 104 k-points) to 10 s (bands at 320 k-points) on 16 vCPUs (AMD EPYC), summing to 42 s.", "r²SCAN+rVV10 single point with band energies (8 atoms, 144 k-points, bands at 1 k-point): 9 s on 4 vCPUs (AMD EPYC).", "BoltzTraP2, band interpolation and Boltzmann transport (8 atoms, 4 bands, 592 irreducible k-points): 8 s on 4 vCPUs (Intel Xeon).", "Together these used 12 vCPU-minutes."]}}